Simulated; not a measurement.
{"series": "Si–Si + H₂O → Si–OH + H–Si, at the vacancy that O254 leaves in a stack of orthorhombic HfO₂(100) on amorphous SiO₂, and in stacks of the same bonding, by the share of Zr among Hf and Zr", "what_changes": "the share of Zr among Hf and Zr", "about": "These values are gathered from the members' own records, and the series may have further members that aren't given here. A pair of members is compared in the methods that have both. The methods disagree on it if two put it in opposite orders, each by more than any stated margin, and it's otherwise too close to tell if one is within that margin. Signs are counted likewise. A percentage is null where the mean size is within the margin. Agreement between methods doesn't show that they're right.", "quantities": [{"quantity": "the barrier from the start, in eV", "methods_and_checks": ["Plane-wave PAW DFT, with waves that fade out about a cutoff of 510 eV and end at 561, the one k-point (¼, ¼, ¼) and 0.01 eV of Gaussian smearing. A learned potential proposed each route, and r²SCAN and HSE06 each relaxed its ends and its elastic band, unless a member's note says otherwise. The other hybrids are single points on HSE06's path, and the other functionals on r²SCAN's. Each member has its own lowest route, so the partner atoms can differ, as well as what the series changes. A route has a start and an end. Each is this route's own local minimum, with the reactants or the products side by side, and their lowest form can lie well under it. A site alone was relaxed once from the clean stack's structure, with no search for lower forms. Against 10 measured activation energies of H₂'s reaction with dangling bonds and of the H's loss, with zero-point terms, HSE06 was 0.35 eV off on average (16% of their size). That missed our marks, but beat predicting no change between like cases. The others' mean misses were: HISS 0.36 eV (17%), r²SCAN 0.39 eV (18%). At the Si and Ge of a channel, its barriers counted from H₂ in the gas were on average 0.33 eV too low (21%), and its energies to free an H atom 0.48 eV too high (18%). Some of the measured barriers count from H₂ dissolved in the oxide, which could move that first error by 0.1 eV (6%) either way. Those are all in Si, SiGe, SiC or SiO₂, and no other material's, passivant's or step's energy was checked."], "members": [{"member": "0%: a vacancy of O, with orthorhombic HfO₂", "note": "In HSE06 and r²SCAN the step between the relaxed ends differs from its name, as Si169–H264 also forms.", "HSE06": 2.28, "HISS": 2.37, "r²SCAN": 2.18, "r²SCAN+rVV10": 2.2, "RPBE": 2.28}, {"member": "50%: a vacancy of O, with orthorhombic Hf₀.₅Zr₀.₅O₂", "note": "In r²SCAN the step between the relaxed ends differs from its name, as Si169–H264 also forms. The two paths differ in whether Si169–H264 changes, so some of the functionals' spread may come from that.", "HSE06": 2.22, "HISS": 2.31, "r²SCAN": 2.13, "r²SCAN+rVV10": 2.16, "RPBE": 2.22}], "agreement": {"margin": 0.05, "all methods": {"on_each_member's_sign": {"agree": 2, "disagree": 0}, "on_each_pair's_order": {"agree": 0, "disagree": 0, "too_close_to_tell": 1}}, "HISS against HSE06": {"on_each_member's_sign": {"agree": 2, "disagree": 0}, "on_each_pair's_order": {"agree": 1, "disagree": 0}, "mean_difference": 0.09, "mean_absolute_difference_as_percent_of_the_mean_size": 4.0, "mean_absolute_difference_in_changes_between_members_as_percent_of_their_mean_size": 0.0}, "r²SCAN against HSE06": {"on_each_member's_sign": {"agree": 2, "disagree": 0}, "on_each_pair's_order": {"agree": 0, "disagree": 0, "too_close_to_tell": 1}, "mean_difference": -0.095, "mean_absolute_difference_as_percent_of_the_mean_size": 4.2, "mean_absolute_difference_in_changes_between_members_as_percent_of_their_mean_size": 16.7}, "r²SCAN+rVV10 against HSE06": {"on_each_member's_sign": {"agree": 2, "disagree": 0}, "on_each_pair's_order": {"agree": 0, "disagree": 0, "too_close_to_tell": 1}, "mean_difference": -0.07, "mean_absolute_difference_as_percent_of_the_mean_size": 3.1, "mean_absolute_difference_in_changes_between_members_as_percent_of_their_mean_size": 33.3}, "RPBE against HSE06": {"on_each_member's_sign": {"agree": 2, "disagree": 0}, "on_each_pair's_order": {"agree": 1, "disagree": 0}, "mean_difference": 0.0, "mean_absolute_difference_as_percent_of_the_mean_size": 0.0, "mean_absolute_difference_in_changes_between_members_as_percent_of_their_mean_size": 0.0}}}, {"quantity": "the reverse barrier, in eV", "methods_and_checks": ["Plane-wave PAW DFT, with waves that fade out about a cutoff of 510 eV and end at 561, the one k-point (¼, ¼, ¼) and 0.01 eV of Gaussian smearing. A learned potential proposed each route, and r²SCAN and HSE06 each relaxed its ends and its elastic band, unless a member's note says otherwise. The other hybrids are single points on HSE06's path, and the other functionals on r²SCAN's. Each member has its own lowest route, so the partner atoms can differ, as well as what the series changes. A route has a start and an end. Each is this route's own local minimum, with the reactants or the products side by side, and their lowest form can lie well under it. A site alone was relaxed once from the clean stack's structure, with no search for lower forms. Against 10 measured activation energies of H₂'s reaction with dangling bonds and of the H's loss, with zero-point terms, HSE06 was 0.35 eV off on average (16% of their size). That missed our marks, but beat predicting no change between like cases. The others' mean misses were: HISS 0.36 eV (17%), r²SCAN 0.39 eV (18%). At the Si and Ge of a channel, its barriers counted from H₂ in the gas were on average 0.33 eV too low (21%), and its energies to free an H atom 0.48 eV too high (18%). Some of the measured barriers count from H₂ dissolved in the oxide, which could move that first error by 0.1 eV (6%) either way. Those are all in Si, SiGe, SiC or SiO₂, and no other material's, passivant's or step's energy was checked."], "members": [{"member": "0%: a vacancy of O, with orthorhombic HfO₂", "note": "In HSE06 and r²SCAN the step between the relaxed ends differs from its name, as Si169–H264 also forms.", "HSE06": 1.8, "HISS": 1.97, "r²SCAN": 1.71, "r²SCAN+rVV10": 1.69, "RPBE": 1.36}, {"member": "50%: a vacancy of O, with orthorhombic Hf₀.₅Zr₀.₅O₂", "note": "In r²SCAN the step between the relaxed ends differs from its name, as Si169–H264 also forms. The two paths differ in whether Si169–H264 changes, so some of the functionals' spread may come from that.", "HSE06": 1.88, "HISS": 2.06, "r²SCAN": 1.81, "r²SCAN+rVV10": 1.79, "RPBE": 1.45}], "agreement": {"margin": 0.05, "all methods": {"on_each_member's_sign": {"agree": 2, "disagree": 0}, "on_each_pair's_order": {"agree": 1, "disagree": 0}}, "HISS against HSE06": {"on_each_member's_sign": {"agree": 2, "disagree": 0}, "on_each_pair's_order": {"agree": 1, "disagree": 0}, "mean_difference": 0.175, "mean_absolute_difference_as_percent_of_the_mean_size": 9.5, "mean_absolute_difference_in_changes_between_members_as_percent_of_their_mean_size": 12.5}, "r²SCAN against HSE06": {"on_each_member's_sign": {"agree": 2, "disagree": 0}, "on_each_pair's_order": {"agree": 1, "disagree": 0}, "mean_difference": -0.08, "mean_absolute_difference_as_percent_of_the_mean_size": 4.3, "mean_absolute_difference_in_changes_between_members_as_percent_of_their_mean_size": 25.0}, "r²SCAN+rVV10 against HSE06": {"on_each_member's_sign": {"agree": 2, "disagree": 0}, "on_each_pair's_order": {"agree": 1, "disagree": 0}, "mean_difference": -0.1, "mean_absolute_difference_as_percent_of_the_mean_size": 5.4, "mean_absolute_difference_in_changes_between_members_as_percent_of_their_mean_size": 25.0}, "RPBE against HSE06": {"on_each_member's_sign": {"agree": 2, "disagree": 0}, "on_each_pair's_order": {"agree": 1, "disagree": 0}, "mean_difference": -0.435, "mean_absolute_difference_as_percent_of_the_mean_size": 23.6, "mean_absolute_difference_in_changes_between_members_as_percent_of_their_mean_size": 12.5}}}, {"quantity": "the reaction energy, in eV", "methods_and_checks": ["Plane-wave PAW DFT, with waves that fade out about a cutoff of 510 eV and end at 561, the one k-point (¼, ¼, ¼) and 0.01 eV of Gaussian smearing. A learned potential proposed each route, and r²SCAN and HSE06 each relaxed its ends and its elastic band, unless a member's note says otherwise. The other hybrids are single points on HSE06's path, and the other functionals on r²SCAN's. Each member has its own lowest route, so the partner atoms can differ, as well as what the series changes. A route has a start and an end. Each is this route's own local minimum, with the reactants or the products side by side, and their lowest form can lie well under it. A site alone was relaxed once from the clean stack's structure, with no search for lower forms. Against 10 measured activation energies of H₂'s reaction with dangling bonds and of the H's loss, with zero-point terms, HSE06 was 0.35 eV off on average (16% of their size). That missed our marks, but beat predicting no change between like cases. The others' mean misses were: HISS 0.36 eV (17%), r²SCAN 0.39 eV (18%). At the Si and Ge of a channel, its barriers counted from H₂ in the gas were on average 0.33 eV too low (21%), and its energies to free an H atom 0.48 eV too high (18%). Some of the measured barriers count from H₂ dissolved in the oxide, which could move that first error by 0.1 eV (6%) either way. Those are all in Si, SiGe, SiC or SiO₂, and no other material's, passivant's or step's energy was checked."], "members": [{"member": "0%: a vacancy of O, with orthorhombic HfO₂", "note": "In HSE06 and r²SCAN the step between the relaxed ends differs from its name, as Si169–H264 also forms.", "HSE06": 0.49, "HISS": 0.41, "r²SCAN": 0.47, "r²SCAN+rVV10": 0.51, "RPBE": 0.92}, {"member": "50%: a vacancy of O, with orthorhombic Hf₀.₅Zr₀.₅O₂", "note": "In r²SCAN the step between the relaxed ends differs from its name, as Si169–H264 also forms. The two paths differ in whether Si169–H264 changes, so some of the functionals' spread may come from that.", "HSE06": 0.34, "HISS": 0.25, "r²SCAN": 0.32, "r²SCAN+rVV10": 0.36, "RPBE": 0.77}], "agreement": {"margin": 0.05, "all methods": {"on_each_member's_sign": {"agree": 2, "disagree": 0}, "on_each_pair's_order": {"agree": 1, "disagree": 0}}, "HISS against HSE06": {"on_each_member's_sign": {"agree": 2, "disagree": 0}, "on_each_pair's_order": {"agree": 1, "disagree": 0}, "mean_difference": -0.085, "mean_absolute_difference_as_percent_of_the_mean_size": 20.5, "mean_absolute_difference_in_changes_between_members_as_percent_of_their_mean_size": 6.7}, "r²SCAN against HSE06": {"on_each_member's_sign": {"agree": 2, "disagree": 0}, "on_each_pair's_order": {"agree": 1, "disagree": 0}, "mean_difference": -0.02, "mean_absolute_difference_as_percent_of_the_mean_size": 4.8, "mean_absolute_difference_in_changes_between_members_as_percent_of_their_mean_size": 0.0}, "r²SCAN+rVV10 against HSE06": {"on_each_member's_sign": {"agree": 2, "disagree": 0}, "on_each_pair's_order": {"agree": 1, "disagree": 0}, "mean_difference": 0.02, "mean_absolute_difference_as_percent_of_the_mean_size": 4.8, "mean_absolute_difference_in_changes_between_members_as_percent_of_their_mean_size": 0.0}, "RPBE against HSE06": {"on_each_member's_sign": {"agree": 2, "disagree": 0}, "on_each_pair's_order": {"agree": 1, "disagree": 0}, "mean_difference": 0.43, "mean_absolute_difference_as_percent_of_the_mean_size": 103.6, "mean_absolute_difference_in_changes_between_members_as_percent_of_their_mean_size": 0.0}}}, {"quantity": "the top's height over the separated reactants, with the site neutral, any molecule in the gas and any carrier at the band edge of the material that each member names, in eV", "methods_and_checks": ["Plane-wave PAW DFT, with waves that fade out about a cutoff of 510 eV and end at 561, the one k-point (¼, ¼, ¼) and 0.01 eV of Gaussian smearing. A learned potential proposed each route, and r²SCAN and HSE06 each relaxed its ends and its elastic band, unless a member's note says otherwise. The other hybrids are single points on HSE06's path, and the other functionals on r²SCAN's. Each member has its own lowest route, so the partner atoms can differ, as well as what the series changes. A route has a start and an end. Each is this route's own local minimum, with the reactants or the products side by side, and their lowest form can lie well under it. A site alone was relaxed once from the clean stack's structure, with no search for lower forms. Against 10 measured activation energies of H₂'s reaction with dangling bonds and of the H's loss, with zero-point terms, HSE06 was 0.35 eV off on average (16% of their size). That missed our marks, but beat predicting no change between like cases. The others' mean misses were: HISS 0.36 eV (17%), r²SCAN 0.39 eV (18%). At the Si and Ge of a channel, its barriers counted from H₂ in the gas were on average 0.33 eV too low (21%), and its energies to free an H atom 0.48 eV too high (18%). Some of the measured barriers count from H₂ dissolved in the oxide, which could move that first error by 0.1 eV (6%) either way. Those are all in Si, SiGe, SiC or SiO₂, and no other material's, passivant's or step's energy was checked."], "members": [{"member": "0%: a vacancy of O, with orthorhombic HfO₂", "note": "In HSE06 and r²SCAN the step between the relaxed ends differs from its name, as Si169–H264 also forms.", "HSE06": 1.79, "HISS": 1.75, "r²SCAN": 1.4, "r²SCAN+rVV10": 1.16, "RPBE": 2.31}, {"member": "50%: a vacancy of O, with orthorhombic Hf₀.₅Zr₀.₅O₂", "note": "In r²SCAN the step between the relaxed ends differs from its name, as Si169–H264 also forms. The two paths differ in whether Si169–H264 changes, so some of the functionals' spread may come from that.", "HSE06": 1.74, "HISS": 1.71, "r²SCAN": 1.38, "r²SCAN+rVV10": 1.14, "RPBE": 2.26}], "agreement": {"margin": 0.05, "all methods": {"on_each_member's_sign": {"agree": 2, "disagree": 0}, "on_each_pair's_order": {"agree": 0, "disagree": 0, "too_close_to_tell": 1}}, "HISS against HSE06": {"on_each_member's_sign": {"agree": 2, "disagree": 0}, "on_each_pair's_order": {"agree": 0, "disagree": 0, "too_close_to_tell": 1}, "mean_difference": -0.035, "mean_absolute_difference_as_percent_of_the_mean_size": 2.0, "mean_absolute_difference_in_changes_between_members_as_percent_of_their_mean_size": 20.0}, "r²SCAN against HSE06": {"on_each_member's_sign": {"agree": 2, "disagree": 0}, "on_each_pair's_order": {"agree": 0, "disagree": 0, "too_close_to_tell": 1}, "mean_difference": -0.375, "mean_absolute_difference_as_percent_of_the_mean_size": 21.2, "mean_absolute_difference_in_changes_between_members_as_percent_of_their_mean_size": 60.0}, "r²SCAN+rVV10 against HSE06": {"on_each_member's_sign": {"agree": 2, "disagree": 0}, "on_each_pair's_order": {"agree": 0, "disagree": 0, "too_close_to_tell": 1}, "mean_difference": -0.615, "mean_absolute_difference_as_percent_of_the_mean_size": 34.8, "mean_absolute_difference_in_changes_between_members_as_percent_of_their_mean_size": 60.0}, "RPBE against HSE06": {"on_each_member's_sign": {"agree": 2, "disagree": 0}, "on_each_pair's_order": {"agree": 0, "disagree": 0, "too_close_to_tell": 1}, "mean_difference": 0.52, "mean_absolute_difference_as_percent_of_the_mean_size": 29.5, "mean_absolute_difference_in_changes_between_members_as_percent_of_their_mean_size": 0.0}}}]}